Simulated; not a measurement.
{"step": "Si–H → H in one of that atom's back bonds", "site": "a dangling bond on Si, backed by three Si (a centre of the Pb family)", "place": "1.1 Å into the Si from interface 1, Si(001) under SiO₂", "stack": "SiO₂ on Si(001) (model 2)", "series": ["H that leaves one passivated site, to end in a back bond (at H132, a dangling bond on Si, backed by three Si (a centre of the Pb family)) in a stack of SiO₂ on Si(001) (model 2), by the charge", "the step X–H → H in one of that atom's back bonds (X is the site's own atom), at the dangling bonds in a stack of SiO₂ on Si(001) (model 2)"], "model": "The clean cell has 257 atoms and is 12.2 × 12.2 Å in the plane. It repeats 18 Å of Si and 12 Å of amorphous SiO₂, with no vacuum. In the plane the Si has r²SCAN's lattice constant (a = 5.444 Å). The film is one small, fully bonded network of about 2.2 g/cm³, which stands in for the glass. The channel's atoms with one, two and three bonds to O number 5, 4 and 3 at interface 1, and 3, 4 and 5 at interface 2. The cell is one of 48 networks that were annealed by switching bonds under a model of springs, with six H atoms on chosen sorts of site. The learned potential PET-MAD relaxed the lowest, and r²SCAN chose among eight for a low energy, a clean gap, a small field in the channel and a usual density. The cell was aged until 47 anneals and pushes with PET-MAD proposed nothing that r²SCAN put 0.01 eV lower. r²SCAN then relaxed its atoms and its period. A real interface has many local structures, and this is only one.", "method": "Plane-wave PAW DFT in our DFT code, with waves that fade out about a cutoff of 510 eV and end at 561, the one k-point (¼, ¼, ¼) and 0.01 eV of Gaussian smearing. A model of springs sketched routes for this step, with its possible partners and the sides from which they meet. PET-MAD and another learned potential followed those, and proposed 4 routes. The meta-GGA r²SCAN took a single point at each one's top, and relaxed the ends of each, with all atoms free in a fixed lattice. It ran a climbing-image nudged elastic band of five inner images on 1 of them. The screened hybrid HSE06 then relaxed that route's ends and band again. The values in the double range-separated hybrid HISS are single points on HSE06's structures. The values in the GGA RPBE are single points on r²SCAN's structures. The periodic images of each stage's fitted dipole are removed by this study's own model of layered dielectrics. Every functional's start, top and end were solved with a search for lower electronic states. This is one step at one site of one model, and another mechanism can be lower. The energies have no vibrations, tunnelling or temperature.", "known_errors": "Against 10 measured activation energies of H₂'s reaction with dangling bonds and of the H's loss, with zero-point terms, HSE06 was 0.35 eV off on average (16% of their size). That missed our marks, but beat predicting no change between like cases. The others' mean misses were: HISS 0.36 eV (17%), r²SCAN 0.39 eV (18%). At the Si and Ge of a channel, its barriers counted from H₂ in the gas were on average 0.33 eV too low (21%), and its energies to free an H atom 0.48 eV too high (18%). Some of the measured barriers count from H₂ dissolved in the oxide, which could move that first error by 0.1 eV (6%) either way. Those are all in Si, SiGe, SiC or SiO₂, and no other material's, passivant's or step's energy was checked. In 162 cases drawn at random, a wider search from another seed found a top over 0.1 eV lower in r²SCAN for 11, by up to 1.05 eV (65% of its barrier). In 124 cases, VASP's r²SCAN barrier on the same structures differed by 0.01 eV on average (0.9%).", "conventions": "The reaction energy is the end's less the start's. Each is this route's own local minimum, with the reactants or the products side by side, and their lowest form can lie well under it. Atoms keep their numbers in the clean stack, but for added ones and the site's own H, which follow those, and z runs across the layers. Each near atom is given in one periodic image, so a bond may cross the cell's edge. An IAO charge is an atom's charge in our DFT code's intrinsic atomic orbitals.", "bonds_in_HSE06": {"broken": ["Si123–Si131"], "formed": ["Si131–H258"]}, "barrier_eV": {"HSE06": 1.69, "HISS": 1.84, "r²SCAN": 1.61, "RPBE": 1.56}, "reverse_barrier_eV": {"HSE06": 0.22, "HISS": 0.27, "r²SCAN": 0.18, "RPBE": 0.15}, "reaction_energy_eV": {"HSE06": 1.47, "HISS": 1.57, "r²SCAN": 1.43, "RPBE": 1.41}, "agreement_of_the_functionals": {"spread_of_the_barrier": "0.28 eV, or 17% of HSE06's barrier", "all_give_the_reaction_energy_one_sign": true}, "paths": {"HSE06": {"distance_along_it_angstrom": [0.0, 0.45, 1.01, 1.47, 2.0, 2.54, 3.1], "uncorrected_energy_eV": [0.0, 0.08, 0.42, 1.07, 1.69, 1.52, 1.47], "lengths_angstrom": {"Si123–Si131": [2.42, 2.39, 2.35, 2.48, 2.83, 3.17, 3.28], "Si131–H258": [3.3, 3.04, 2.6, 2.17, 1.82, 1.62, 1.61]}}, "r²SCAN": {"distance_along_it_angstrom": [0.0, 0.46, 1.05, 1.51, 2.0, 2.55, 3.0], "uncorrected_energy_eV": [0.0, 0.08, 0.45, 1.14, 1.61, 1.46, 1.43], "lengths_angstrom": {"Si123–Si131": [2.41, 2.38, 2.36, 2.52, 2.85, 3.18, 3.27], "Si131–H258": [3.31, 3.04, 2.55, 2.12, 1.82, 1.63, 1.61]}}}, "hydrogen's_vibrations_in_r²SCAN": {"moving_atoms_with_all_others_held": ["H258"], "harmonic_modes_per_cm": {"start": [608, 621, 2177], "top": [378, 698, 1906], "end": [627, 791, 1680]}, "note": "The top's unstable mode needs atoms that are held here, so it isn't among these, and the top's zero-point term keeps a mode too many.", "zero_point_energy_to_add_eV": {"barrier": {"H": -0.026, "D": -0.019}, "reverse_barrier": {"H": -0.007, "D": -0.005}, "reaction_energy": {"H": -0.019, "D": -0.014}}}, "rates": {"about": "Estimates as (kT/h) exp(−barrier/kT), with any zero-point term above, and with no entropy or tunnelling. They are for atoms that already lie as at that end, so the supply of a reactant isn't in them. A barrier under 0.15 eV has none, nor has a path with no top between its ends, or an end that is held or that lies over a dip. The isotope ratio is from the harmonic partition functions of the modes above. An error of 0.1 eV is a factor of 18 at 125 °C, and of 6 at 400 °C.", "forward at 125 °C": {"log10_per_second": {"HSE06": -8.1, "HISS": -10.0, "r²SCAN": -7.1, "RPBE": -6.5}, "spread_in_decades": 3.5, "rate_over_that_with_D_for_every_moving_H": 1.2}, "forward at 400 °C": {"log10_per_second": {"HSE06": 0.7, "HISS": -0.4, "r²SCAN": 1.3, "RPBE": 1.7}, "spread_in_decades": 2.1, "rate_over_that_with_D_for_every_moving_H": 1.1}, "reverse at 125 °C": {"log10_per_second": {"HSE06": 10.2, "HISS": 9.6, "r²SCAN": 10.7}, "spread_in_decades": 1.1, "rate_over_that_with_D_for_every_moving_H": 1.0}, "reverse at 400 °C": {"log10_per_second": {"HSE06": 11.6, "HISS": 11.2, "r²SCAN": 11.9}, "spread_in_decades": 0.7, "rate_over_that_with_D_for_every_moving_H": 1.0}}, "electrons_in_HSE06": {"gap of Si, eV": 1.13, "start": {"iao_charges": {"H258": -0.06, "Si123": 0.01, "Si131": 1.05}}, "top": {"iao_charges": {"H258": -0.07, "Si123": -0.12, "Si131": 1.15}, "localised orbitals over the valence edge of Si": [{"eV": -0.13, "spin": "both", "filling": 1.0, "largest_shares": {"Si123": 0.26, "Si131": 0.07, "Si128": 0.06, "H258": 0.05}}]}, "end": {"iao_charges": {"H258": -0.17, "Si123": -0.02, "Si131": 1.25}}}, "ends_in_HSE06": {"start": [{"atom": "H258", "bonds_angstrom": {"Si123": 1.483}}, {"atom": "Si123", "bonds_angstrom": {"H258": 1.483, "Si113": 2.356, "Si112": 2.377, "Si131": 2.415}, "bond_angles_degrees": [105.0, 105.9, 106.2, 109.1, 113.4, 116.7]}, {"atom": "Si131", "bonds_angstrom": {"O191": 1.619, "O221": 1.636, "Si128": 2.311, "Si123": 2.415}, "bond_angles_degrees": [105.8, 106.7, 107.5, 110.3, 110.5, 115.8]}], "end": [{"atom": "H258", "bonds_angstrom": {"Si131": 1.605, "Si123": 1.734}, "bond_angles_degrees": [158.9]}, {"atom": "Si123", "bonds_angstrom": {"H258": 1.734, "Si113": 2.379, "Si112": 2.388}, "bond_angles_degrees": [97.0, 98.2, 103.8]}, {"atom": "Si131", "bonds_angstrom": {"O191": 1.598, "H258": 1.605, "O221": 1.607, "Si128": 2.31}, "bond_angles_degrees": [104.1, 105.2, 109.7, 112.0, 112.0, 113.3]}]}, "near_atoms_in_HSE06_angstrom": {"start": {"H258": [0.38, -1.44, -0.4], "Si123": [0.01, -0.32, -1.3], "Si131": [-0.32, 1.77, -0.13], "O191": [-1.29, 1.71, 1.16], "O219": [0.55, -1.23, 2.18], "O221": [1.11, 2.37, 0.38], "O190": [-1.89, -1.72, 1.22], "Si7": [-1.03, -1.31, 2.54], "Si113": [1.88, 0.04, -2.68], "Si112": [-1.81, -1.1, -2.62], "O201": [-1.6, 0.08, 3.13], "O220": [2.75, -2.05, 1.0], "Si154": [-2.05, 1.52, 2.56], "Si162": [1.87, -2.16, 2.35], "Si128": [-1.17, 3.24, -1.7], "Si122": [2.49, 3.16, 0.04], "O255": [3.53, 2.1, -0.58], "Si104": [1.3, 1.79, -4.14], "Si119": [-2.99, 2.35, -2.86], "Si114": [0.76, 3.74, -2.96], "Si110": [-2.36, 0.55, -4.19], "Si103": [2.48, -1.92, -3.88], "O238": [-1.84, 4.6, -1.06], "Si101": [-1.18, -3.07, -3.87], "O254": [1.21, -4.93, 0.25]}, "top, those over 0.1 Å from the start": {"H258": [0.0, 0.0, 0.0], "Si123": [0.13, -0.74, -1.34]}, "end, those over 0.1 Å from the start": {"H258": [-0.23, 0.43, -0.37], "Si123": [0.18, -1.0, -1.26], "Si131": [-0.34, 1.99, 0.0], "O191": [-1.28, 2.01, 1.3], "O201": [-1.55, 0.13, 3.06]}}, "other_routes_in_r²SCAN": ["Its end relaxed to the start's bonds, or most of the way.", "Its end relaxed to the start's bonds, or most of the way."], "run_times": ["r²SCAN relaxation in our DFT code (257 atoms): 65 s on 16 vCPUs (AMD EPYC).", "r²SCAN single point with a search for lower states in our DFT code, 4 runs (257 atoms): 113 to 1,107 s each on 16 vCPUs (AMD EPYC, Intel Xeon).", "sketches of the reaction's routes from a model of springs: 5 s on 2 vCPUs (AMD EPYC).", "searches for saddles and their ends with a learned potential, and not DFT (257 atoms): 7 s on one shared H100.", "r²SCAN single point in our DFT code, 4 runs (257 atoms): 47 to 72 s each on 16 vCPUs (AMD EPYC, Intel Xeon, Intel Xeon 6975P-C).", "r²SCAN relaxation of a reaction's end in our DFT code, 8 runs (257 atoms): 110 to 332 s each on 16 vCPUs (AMD EPYC, Intel Xeon).", "search of the reaction's routes with the learned potential PET-MAD (257 atoms): 604 s on 16 vCPUs (Intel Xeon).", "r²SCAN elastic band in our DFT code (257 atoms): 894 s on 16 vCPUs (Intel Xeon).", "HSE06 relaxation in our DFT code (257 atoms): 22 s on one H200.", "HSE06 single point with a search for lower states in our DFT code (257 atoms): 37 s on one H200.", "HSE06 relaxation of a reaction's end in our DFT code, 2 runs (257 atoms): 328 s each on 16 vCPUs (AMD EPYC, Intel Xeon).", "HSE06 elastic band in our DFT code (257 atoms): 2,550 s on 32 vCPUs (AMD EPYC 9755).", "HSE06 single point with a search for lower states in our DFT code, 3 runs (257 atoms): 34 to 35 s each on one H100.", "HISS single point with a search for lower states in our DFT code, 3 runs (257 atoms): 49 to 53 s each on one H100.", "HISS single point with a search for lower states in our DFT code (257 atoms): 46 s on one H200.", "RPBE single point with a search for lower states in our DFT code, 4 runs (257 atoms): 91 to 169 s each on 16 vCPUs (AMD EPYC, Intel Xeon).", "r²SCAN displacements of hydrogen in our DFT code, 3 runs (257 atoms): 207 to 450 s each on 16 vCPUs (Intel Xeon)."]}